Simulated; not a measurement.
{"material": "amorphous GeZnO₃ on 4H-SiC", "family": "amorphous insulators on GaN and silicon carbide", "design": {"channel": "4H-SiC", "host": "Ge", "guest": "Zn", "share": 0.5, "nitrogen": 0}, "what": "one periodic stack of amorphous GeZnO₃ and 4H-SiC(0001), with two interfaces", "formula": "Zn23C120Ge23H24O81Si120", "method": "Quenched from the melt with the learned potential PET-MAD, and partly relaxed in r²SCAN with the channel's inner planes held. The barriers use this stack's line-up, HSE06 edges for the channel, and dielectric-dependent PBE0 edges for the vibrating glass. The channel is two mirrored halves, whose backs are capped with hydrogen and face each other across a gap.", "check_against_measurements": {"summary": "Barriers for holes were compared with 18 photoemission values from three groups, mostly of simple oxides on GaN. A change of insulator within one group's values was 0.63 eV off, against 1.03 eV for predicting no change, but among the metal oxides alone it was hardly better than predicting no change. Barriers for electrons failed the same check (1.6 eV off, no better than no change), and oxynitrides, the interface's own dipole and the other properties are unchecked.", "properties": {"barrier for holes": {"bar": "missed, with an error in a change of 0.63 eV, where 0.5 was allowed and predicting no change gives 1.03", "least_change_taken_as_resolved": "0.65 eV"}}, "failed": {"barrier for electrons": "an error in a change of 1.63 eV, against a bar of 0.50 and 1.60 for predicting no change"}}, "known_limit": "Against 12 measured cases on GaN and SiC, ten of this method's conduction edges were within about 0.8 eV, as often high as low. MgO's was about 3 eV too low, and that of an oxide of Al and Ti 1.5 eV too high. So a change in the barrier for electrons between insulators was no better than predicting none.", "caveats": ["By our own rule, a cell is partly crystallised if its cations' strongest Bragg peak is over half a perfect crystal's. Glassy ones have 0.15 to 0.4 of it, and some lie between.", "The hybrid's gaps of these glasses can miss those of real films by about 2 eV either way. Silica's is 9.9 eV against a measured 8.9 (Afanas'ev and Stesmans, 2000), and MgO's barriers on GaN are 2.3 eV for holes and 0.1 for electrons, against a measured 1.2 and 2.8 (Supardan and colleagues, 2019)."], "quench_ps": 14.7, "partly_crystallised": false, "strongest_bragg_peak_of_the_cations": 0.151, "barriers_ev": {"electrons": -1.584, "holes": 3.264}, "r2scan_gap_at_one_k_point_ev": 0.877, "largest_force_left_ev_angstrom": 0.077, "structure_from_learned_potential": {"lattice_angstrom": [[9.228, 5.328, 0.0], [-9.228, 5.328, 0.0], [0.0, 0.0, 46.477]], "sites_fractional": [["Si", 0.0021, 0.5, 0.5898], ["Si", 0.17, 0.8367, 0.5885], ["Si", 0.9986, 0.999, 0.5899], ["Si", 0.1616, 0.3287, 0.5912], ["Si", 0.3361, 0.6686, 0.5891], ["Si", 0.3312, 0.1654, 0.5884], ["Si", 0.4957, 0.4945, 0.591], ["Si", 0.6618, 0.8304, 0.5898], ["Si", 0.4964, 0.9995, 0.5873], ["Si", 0.6685, 0.3339, 0.5892], ["Si", 0.8335, 0.6681, 0.5906], ["Si", 0.8308, 0.1638, 0.5908], ["C", 0.1686, 0.6682, 0.5761], ["C", 0.332, 0.0007, 0.5744], ["C", 0.1651, 0.1662, 0.5762], ["C", 0.3302, 0.4975, 0.577], ["C", 0.5, 0.834, 0.5753], ["C", 0.4997, 0.3318, 0.576], ["C", 0.6647, 0.6644, 0.5771], ["C", 0.8302, 0.9974, 0.5766], ["C", 0.6666, 0.1658, 0.576], ["C", 0.8353, 0.5024, 0.5766], ["C", 0.0004, 0.8328, 0.5763], ["C", 0.9973, 0.331, 0.5766], ["Si", 0.1669, 0.6668, 0.5355], ["Si", 0.3328, 0.0001, 0.5346], ["Si", 0.1663, 0.1669, 0.5357], ["Si", 0.3324, 0.4991, 0.5361], ["Si", 0.5003, 0.8333, 0.5351], ["Si", 0.4999, 0.3333, 0.5356], ["Si", 0.6664, 0.6661, 0.5361], ["Si", 0.8326, 0.9996, 0.5359], ["Si", 0.6672, 0.1667, 0.5355], ["Si", 0.8338, 0.5007, 0.5358], ["Si", 0.9998, 0.8331, 0.5356], ["Si", 0.9994, 0.3327, 0.536], ["C", 0.1667, 0.5, 0.522], ["C", 0.3333, 0.8333, 0.522], ["C", 0.1667, 1.0, 0.522], ["C", 0.3333, 0.3333, 0.522], ["C", 0.5, 0.6667, 0.522], ["C", 0.5, 0.1667, 0.522], ["C", 0.6667, 0.5, 0.522], ["C", 0.8333, 0.8333, 0.522], ["C", 0.6667, 1.0, 0.522], ["C", 0.8333, 0.3333, 0.522], ["C", 0.0, 0.6667, 0.522], ["C", 0.0, 0.1667, 0.522], ["Si", 0.1667, 0.5, 0.4813], ["Si", 0.3333, 0.8333, 0.4813], ["Si", 0.1667, 1.0, 0.4813], ["Si", 0.3333, 0.3333, 0.4813], ["Si", 0.5, 0.6667, 0.4813], ["Si", 0.5, 0.1667, 0.4813], ["Si", 0.6667, 0.5, 0.4813], ["Si", 0.8333, 0.8333, 0.4813], ["Si", 0.6667, 1.0, 0.4813], ["Si", 0.8333, 0.3333, 0.4813], ["Si", 0.0, 0.6667, 0.4813], ["Si", 0.0, 0.1667, 0.4813], ["C", 0.1667, 0.6667, 0.4677], ["C", 0.3333, 0.0, 0.4677], ["C", 0.1667, 0.1667, 0.4677], ["C", 0.3333, 0.5, 0.4677], ["C", 0.5, 0.8333, 0.4677], ["C", 0.5, 0.3333, 0.4677], ["C", 0.6667, 0.6667, 0.4677], ["C", 0.8333, 0.0, 0.4677], ["C", 0.6667, 0.1667, 0.4677], ["C", 0.8333, 0.5, 0.4677], ["C", 0.0, 0.8333, 0.4677], ["C", 0.0, 0.3333, 0.4677], ["Si", 0.1667, 0.6667, 0.4271], ["Si", 0.3333, 0.0, 0.4271], ["Si", 0.1667, 0.1667, 0.4271], ["Si", 0.3333, 0.5, 0.4271], ["Si", 0.5, 0.8333, 0.4271], ["Si", 0.5, 0.3333, 0.4271], ["Si", 0.6667, 0.6667, 0.4271], ["Si", 0.8333, 0.0, 0.4271], ["Si", 0.6667, 0.1667, 0.4271], ["Si", 0.8333, 0.5, 0.4271], ["Si", 0.0, 0.8333, 0.4271], ["Si", 0.0, 0.3333, 0.4271], ["C", 1.0, 0.5, 0.4137], ["C", 0.1667, 0.8333, 0.4137], ["C", 0.0, 0.0, 0.4137], ["C", 0.1667, 0.3333, 0.4137], ["C", 0.3333, 0.6667, 0.4137], ["C", 0.3333, 0.1667, 0.4137], ["C", 0.5, 0.5, 0.4137], ["C", 0.6667, 0.8333, 0.4137], ["C", 0.5, 1.0, 0.4137], ["C", 0.6667, 0.3333, 0.4137], ["C", 0.8333, 0.6667, 0.4137], ["C", 0.8333, 0.1667, 0.4137], ["Si", 1.0, 0.5, 0.3729], ["Si", 0.1667, 0.8333, 0.3729], ["Si", 0.0, 0.0, 0.3729], ["Si", 0.1667, 0.3333, 0.3729], ["Si", 0.3333, 0.6667, 0.3729], ["Si", 0.3333, 0.1667, 0.3729], ["Si", 0.5, 0.5, 0.3729], ["Si", 0.6667, 0.8333, 0.3729], ["Si", 0.5, 1.0, 0.3729], ["Si", 0.6667, 0.3333, 0.3729], ["Si", 0.8333, 0.6667, 0.3729], ["Si", 0.8333, 0.1667, 0.3729], ["C", 0.1667, 0.6667, 0.3594], ["C", 0.3333, 0.0, 0.3594], ["C", 0.1667, 0.1667, 0.3594], ["C", 0.3333, 0.5, 0.3594], ["C", 0.5, 0.8333, 0.3594], ["C", 0.5, 0.3333, 0.3594], ["C", 0.6667, 0.6667, 0.3594], ["C", 0.8333, 0.0, 0.3594], ["C", 0.6667, 0.1667, 0.3594], ["C", 0.8333, 0.5, 0.3594], ["C", 0.0, 0.8333, 0.3594], ["C", 0.0, 0.3333, 0.3594], ["H", 0.1667, 0.6667, 0.3363], ["H", 0.3333, 0.0, 0.3363], ["H", 0.1667, 0.1667, 0.3363], ["H", 0.3333, 0.5, 0.3363], ["H", 0.5, 0.8333, 0.3363], ["H", 0.5, 0.3333, 0.3363], ["H", 0.6667, 0.6667, 0.3363], ["H", 0.8333, 0.0, 0.3363], ["H", 0.6667, 0.1667, 0.3363], ["H", 0.8333, 0.5, 0.3363], ["H", 0.0, 0.8333, 0.3363], ["H", 0.0, 0.3333, 0.3363], ["Si", 0.9993, 0.4989, 0.9993], ["Si", 0.1643, 0.8341, 0.0009], ["Si", 0.994, 0.9994, 0.9991], ["Si", 0.1679, 0.3381, 0.9991], ["Si", 0.3338, 0.6646, 0.0009], ["Si", 0.333, 0.1674, 0.999], ["Si", 0.5027, 0.5035, 0.9977], ["Si", 0.6683, 0.8399, 0.0003], ["Si", 0.4975, 0.0, 0.9983], ["Si", 0.6663, 0.329, 0.9988], ["Si", 0.833, 0.6682, 0.9983], ["Si", 0.8344, 0.1665, 0.0001], ["C", 0.1658, 0.6658, 0.0137], ["C", 0.3333, 0.0015, 0.0134], ["C", 0.1646, 0.1673, 0.0118], ["C", 0.3353, 0.4998, 0.0137], ["C", 0.4985, 0.8345, 0.0131], ["C", 0.5011, 0.3344, 0.0121], ["C", 0.6679, 0.6701, 0.0128], ["C", 0.8336, 0.0025, 0.0145], ["C", 0.6656, 0.1641, 0.013], ["C", 0.8323, 0.4999, 0.012], ["C", 0.9974, 0.8343, 0.0134], ["C", 0.9997, 0.3339, 0.0135], ["Si", 0.1663, 0.6661, 0.0541], ["Si", 0.3338, 0.0006, 0.0539], ["Si", 0.1662, 0.1668, 0.0533], ["Si", 0.334, 0.4998, 0.0539], ["Si", 0.4997, 0.8337, 0.0539], ["Si", 0.5003, 0.3337, 0.0533], ["Si", 0.6669, 0.6671, 0.0535], ["Si", 0.8336, 0.0004, 0.0544], ["Si", 0.6662, 0.166, 0.0537], ["Si", 0.8331, 0.5, 0.0534], ["Si", 0.9991, 0.8335, 0.0539], ["Si", 0.0, 0.3335, 0.0539], ["C", 0.1667, 0.5, 0.0676], ["C", 0.3333, 0.8333, 0.0676], ["C", 0.1667, 1.0, 0.0676], ["C", 0.3333, 0.3333, 0.0676], ["C", 0.5, 0.6667, 0.0676], ["C", 0.5, 0.1667, 0.0676], ["C", 0.6667, 0.5, 0.0676], ["C", 0.8333, 0.8333, 0.0676], ["C", 0.6667, 1.0, 0.0676], ["C", 0.8333, 0.3333, 0.0676], ["C", 0.0, 0.6667, 0.0676], ["C", 0.0, 0.1667, 0.0676], ["Si", 0.1667, 0.5, 0.1083], ["Si", 0.3333, 0.8333, 0.1083], ["Si", 0.1667, 1.0, 0.1083], ["Si", 0.3333, 0.3333, 0.1083], ["Si", 0.5, 0.6667, 0.1083], ["Si", 0.5, 0.1667, 0.1083], ["Si", 0.6667, 0.5, 0.1083], ["Si", 0.8333, 0.8333, 0.1083], ["Si", 0.6667, 1.0, 0.1083], ["Si", 0.8333, 0.3333, 0.1083], ["Si", 0.0, 0.6667, 0.1083], ["Si", 0.0, 0.1667, 0.1083], ["C", 0.1667, 0.6667, 0.1219], ["C", 0.3333, 0.0, 0.1219], ["C", 0.1667, 0.1667, 0.1219], ["C", 0.3333, 0.5, 0.1219], ["C", 0.5, 0.8333, 0.1219], ["C", 0.5, 0.3333, 0.1219], ["C", 0.6667, 0.6667, 0.1219], ["C", 0.8333, 0.0, 0.1219], ["C", 0.6667, 0.1667, 0.1219], ["C", 0.8333, 0.5, 0.1219], ["C", 0.0, 0.8333, 0.1219], ["C", 0.0, 0.3333, 0.1219], ["Si", 0.1667, 0.6667, 0.1625], ["Si", 0.3333, 0.0, 0.1625], ["Si", 0.1667, 0.1667, 0.1625], ["Si", 0.3333, 0.5, 0.1625], ["Si", 0.5, 0.8333, 0.1625], ["Si", 0.5, 0.3333, 0.1625], ["Si", 0.6667, 0.6667, 0.1625], ["Si", 0.8333, 0.0, 0.1625], ["Si", 0.6667, 0.1667, 0.1625], ["Si", 0.8333, 0.5, 0.1625], ["Si", 0.0, 0.8333, 0.1625], ["Si", 0.0, 0.3333, 0.1625], ["C", 1.0, 0.5, 0.176], ["C", 0.1667, 0.8333, 0.176], ["C", 0.0, 0.0, 0.176], ["C", 0.1667, 0.3333, 0.176], ["C", 0.3333, 0.6667, 0.176], ["C", 0.3333, 0.1667, 0.176], ["C", 0.5, 0.5, 0.176], ["C", 0.6667, 0.8333, 0.176], ["C", 0.5, 1.0, 0.176], ["C", 0.6667, 0.3333, 0.176], ["C", 0.8333, 0.6667, 0.176], ["C", 0.8333, 0.1667, 0.176], ["Si", 1.0, 0.5, 0.2167], ["Si", 0.1667, 0.8333, 0.2167], ["Si", 0.0, 0.0, 0.2167], ["Si", 0.1667, 0.3333, 0.2167], ["Si", 0.3333, 0.6667, 0.2167], ["Si", 0.3333, 0.1667, 0.2167], ["Si", 0.5, 0.5, 0.2167], ["Si", 0.6667, 0.8333, 0.2167], ["Si", 0.5, 1.0, 0.2167], ["Si", 0.6667, 0.3333, 0.2167], ["Si", 0.8333, 0.6667, 0.2167], ["Si", 0.8333, 0.1667, 0.2167], ["C", 0.1667, 0.6667, 0.2303], ["C", 0.3333, 0.0, 0.2303], ["C", 0.1667, 0.1667, 0.2303], ["C", 0.3333, 0.5, 0.2303], ["C", 0.5, 0.8333, 0.2303], ["C", 0.5, 0.3333, 0.2303], ["C", 0.6667, 0.6667, 0.2303], ["C", 0.8333, 0.0, 0.2303], ["C", 0.6667, 0.1667, 0.2303], ["C", 0.8333, 0.5, 0.2303], ["C", 0.0, 0.8333, 0.2303], ["C", 0.0, 0.3333, 0.2303], ["H", 0.1667, 0.6667, 0.2533], ["H", 0.3333, 0.0, 0.2533], ["H", 0.1667, 0.1667, 0.2533], ["H", 0.3333, 0.5, 0.2533], ["H", 0.5, 0.8333, 0.2533], ["H", 0.5, 0.3333, 0.2533], ["H", 0.6667, 0.6667, 0.2533], ["H", 0.8333, 0.0, 0.2533], ["H", 0.6667, 0.1667, 0.2533], ["H", 0.8333, 0.5, 0.2533], ["H", 0.0, 0.8333, 0.2533], ["H", 0.0, 0.3333, 0.2533], ["Zn", 0.0448, 0.3788, 0.7712], ["O", 0.0592, 0.5298, 0.7356], ["Zn", 0.6851, 0.0204, 0.832], ["O", 0.8819, 0.9731, 0.7532], ["Zn", 0.4463, 0.1732, 0.7032], ["O", 0.5541, 0.8923, 0.8637], ["O", 0.1599, 0.028, 0.798], ["O", 0.1468, 0.277, 0.8646], ["O", 0.9775, 0.7307, 0.9026], ["O", 0.958, 0.4012, 0.8408], ["O", 0.6991, 0.0631, 0.9188], ["O", 0.9915, 0.9964, 0.6244], ["Ge", 0.2387, 0.0137, 0.8302], ["O", 0.1412, 0.4196, 0.9116], ["O", 0.8223, 0.1565, 0.6263], ["Zn", 0.9526, 0.5486, 0.9218], ["Zn", 0.292, 0.0491, 0.7665], ["Ge", 0.1442, 0.8634, 0.8891], ["O", 0.0892, 0.6539, 0.6787], ["Ge", 0.8238, 0.0139, 0.9402], ["O", 0.3244, 0.5811, 0.6726], ["O", 0.2459, 0.9593, 0.6777], ["O", 0.1978, 0.9831, 0.9189], ["O", 0.4929, 0.1529, 0.7838], ["O", 0.637, 0.7223, 0.7812], ["Ge", 0.6657, 0.1977, 0.9359], ["O", 0.0185, 0.5137, 0.6247], ["Ge", 0.172, 0.5124, 0.9453], ["O", 0.2431, 0.8428, 0.7689], ["O", 0.6717, 0.3149, 0.9637], ["O", 0.4012, 0.4928, 0.7275], ["O", 0.1238, 0.9615, 0.8595], ["Ge", 0.0757, 0.5768, 0.8277], ["Ge", 0.1915, 0.8108, 0.7006], ["O", 0.3825, 0.2033, 0.8343], ["O", 0.0678, 0.7875, 0.7272], ["Zn", 0.6642, 0.6817, 0.9458], ["O", 0.1224, 0.2668, 0.752], ["O", 0.0062, 0.491, 0.9638], ["O", 0.5781, 0.654, 0.6725], ["Ge", 0.9919, 0.484, 0.6995], ["O", 0.4853, 0.4783, 0.6255], ["O", 0.9761, 0.1043, 0.9139], ["O", 0.3293, 0.1534, 0.6241], ["Ge", 0.258, 0.2975, 0.728], ["O", 0.3369, 0.9189, 0.8257], ["O", 0.5252, 0.8946, 0.6698], ["Zn", 0.6763, 0.8593, 0.886], ["O", 0.6812, 0.4268, 0.8083], ["O", 0.4633, 0.7679, 0.8172], ["O", 0.4976, 0.1581, 0.6642], ["Ge", 0.7319, 0.9175, 0.7758], ["O", 0.1727, 0.3607, 0.9642], ["Ge", 0.5516, 0.2396, 0.8174], ["O", 0.8351, 0.1592, 0.9646], ["O", 0.798, 0.3484, 0.9118], ["Zn", 0.009, 0.6737, 0.6419], ["O", 0.3492, 0.6811, 0.6242], ["Zn", 0.6416, 0.1529, 0.7567], ["Zn", 0.7535, 0.2303, 0.8786], ["Ge", 0.3712, 0.811, 0.8527], ["O", 0.3055, 0.2712, 0.9083], ["O", 0.6369, 0.177, 0.8401], ["O", 0.8853, 0.9774, 0.6768], ["O", 0.0859, 0.2722, 0.8097], ["Zn", 0.4035, 0.8554, 0.788], ["O", 0.513, 0.5165, 0.9632], ["Ge", 0.4194, 0.4957, 0.6876], ["O", 0.8366, 0.6752, 0.9628], ["O", 0.6765, 0.7016, 0.8425], ["O", 0.6747, 0.3324, 0.6241], ["O", 0.481, 0.9989, 0.6227], ["Ge", 0.0813, 0.6842, 0.7586], ["O", 0.0099, 0.3575, 0.6808], ["Ge", 0.1352, 0.2576, 0.9051], ["Zn", 0.664, 0.1598, 0.6447], ["Zn", 0.573, 0.6556, 0.742], ["O", 0.3304, 0.1715, 0.9641], ["O", 0.2619, 0.31, 0.6896], ["O", 0.3069, 0.8662, 0.8825], ["Zn", 0.9835, 0.1447, 0.6507], ["O", 0.8258, 0.3162, 0.7706], ["O", 0.1421, 0.3134, 0.6262], ["Ge", 0.487, 0.7285, 0.6516], ["O", 0.6463, 0.8183, 0.6256], ["Ge", 0.7026, 0.5042, 0.7125], ["O", 0.2317, 0.6285, 0.8483], ["O", 0.6493, 0.4051, 0.7454], ["Ge", 0.7719, 0.4474, 0.7747], ["O", 0.7437, 0.6775, 0.7206], ["O", 0.6009, 0.971, 0.774], ["O", 0.8234, 0.0009, 0.8075], ["Ge", 0.5194, 0.9092, 0.7077], ["O", 0.1867, 0.8523, 0.6246], ["O", 0.5088, 0.1718, 0.9153], ["Zn", 0.2903, 0.3342, 0.8336], ["O", 0.3178, 0.1707, 0.7334], ["O", 0.6202, 0.8448, 0.725], ["Ge", 0.3483, 0.1568, 0.9277], ["Ge", 0.9996, 0.2595, 0.8431], ["O", 0.0023, 0.6864, 0.8338], ["O", 0.8452, 0.6812, 0.6264], ["Ge", 0.3417, 0.0146, 0.6434], ["Zn", 0.8324, 0.8994, 0.7134], ["O", 0.9045, 0.6304, 0.7722], ["Zn", 0.3175, 0.8297, 0.9452], ["O", 0.1105, 0.571, 0.7898], ["O", 0.9688, 0.9883, 0.9636], ["O", 0.4904, 0.0, 0.9628], ["Zn", 0.0064, 0.8429, 0.9433], ["O", 0.4252, 0.4777, 0.81], ["O", 0.678, 0.8608, 0.9652], ["O", 0.3339, 0.7979, 0.7159], ["O", 0.5434, 0.4069, 0.6903], ["O", 0.1732, 0.6565, 0.9241], ["Zn", 0.8219, 0.6605, 0.8361], ["Zn", 0.0263, 0.0963, 0.7849], ["Zn", 0.5303, 0.3517, 0.6461], ["O", 0.3296, 0.659, 0.9653], ["O", 0.5631, 0.0862, 0.7185], ["O", 0.7654, 0.8398, 0.9174], ["O", 0.1589, 0.8349, 0.9664], ["Zn", 0.8249, 0.8365, 0.647], ["Ge", 0.5427, 0.6568, 0.8158], ["O", 0.8451, 0.1286, 0.8603], ["Zn", 0.1499, 0.4698, 0.649], ["O", 0.8161, 0.4568, 0.6945]]}, "structure_after_r2scan": {"lattice_angstrom": [[9.228, 5.328, 0.0], [-9.228, 5.328, 0.0], [0.0, 0.0, 46.477]], "sites_fractional": [["Si", 0.0013, 0.4981, 0.5897], ["Si", 0.1695, 0.8353, 0.5885], ["Si", 0.9984, 0.9975, 0.5899], ["Si", 0.1614, 0.3271, 0.5911], ["Si", 0.3351, 0.6667, 0.5891], ["Si", 0.3306, 0.164, 0.5885], ["Si", 0.4952, 0.4938, 0.5912], ["Si", 0.6612, 0.8286, 0.5899], ["Si", 0.4961, 0.9978, 0.5873], ["Si", 0.6684, 0.3331, 0.5893], ["Si", 0.833, 0.6665, 0.5907], ["Si", 0.8309, 0.1627, 0.5908], ["C", 0.1678, 0.6667, 0.5764], ["C", 0.3318, 0.9995, 0.5747], ["C", 0.1649, 0.1647, 0.5763], ["C", 0.33, 0.4964, 0.5772], ["C", 0.4995, 0.8326, 0.5756], ["C", 0.4992, 0.3309, 0.5764], ["C", 0.6643, 0.6631, 0.5773], ["C", 0.83, 0.9961, 0.5769], ["C", 0.6662, 0.1646, 0.5762], ["C", 0.8348, 0.5009, 0.5767], ["C", 1.0, 0.8315, 0.5764], ["C", 0.9972, 0.3298, 0.5767], ["Si", 0.1668, 0.6666, 0.5355], ["Si", 0.3328, 0.9999, 0.5346], ["Si", 0.1663, 0.1666, 0.5356], ["Si", 0.3324, 0.4988, 0.5361], ["Si", 0.5003, 0.8331, 0.5351], ["Si", 0.4998, 0.3331, 0.5356], ["Si", 0.6663, 0.6658, 0.5361], ["Si", 0.8324, 0.9992, 0.5359], ["Si", 0.6671, 0.1664, 0.5355], ["Si", 0.8337, 0.5005, 0.5358], ["Si", 0.9998, 0.8328, 0.5356], ["Si", 0.9994, 0.3325, 0.5359], ["C", 0.1667, 0.5, 0.522], ["C", 0.3333, 0.8333, 0.522], ["C", 0.1667, 1.0, 0.522], ["C", 0.3333, 0.3333, 0.522], ["C", 0.5, 0.6667, 0.522], ["C", 0.5, 0.1667, 0.522], ["C", 0.6667, 0.5, 0.522], ["C", 0.8333, 0.8333, 0.522], ["C", 0.6667, 1.0, 0.522], ["C", 0.8333, 0.3333, 0.522], ["C", 0.0, 0.6667, 0.522], ["C", 0.0, 0.1667, 0.522], ["Si", 0.1667, 0.5, 0.4813], ["Si", 0.3333, 0.8333, 0.4813], ["Si", 0.1667, 1.0, 0.4813], ["Si", 0.3333, 0.3333, 0.4813], ["Si", 0.5, 0.6667, 0.4813], ["Si", 0.5, 0.1667, 0.4813], ["Si", 0.6667, 0.5, 0.4813], ["Si", 0.8333, 0.8333, 0.4813], ["Si", 0.6667, 1.0, 0.4813], ["Si", 0.8333, 0.3333, 0.4813], ["Si", 0.0, 0.6667, 0.4813], ["Si", 0.0, 0.1667, 0.4813], ["C", 0.1667, 0.6667, 0.4677], ["C", 0.3333, 0.0, 0.4677], ["C", 0.1667, 0.1667, 0.4677], ["C", 0.3333, 0.5, 0.4677], ["C", 0.5, 0.8333, 0.4677], ["C", 0.5, 0.3333, 0.4677], ["C", 0.6667, 0.6667, 0.4677], ["C", 0.8333, 0.0, 0.4677], ["C", 0.6667, 0.1667, 0.4677], ["C", 0.8333, 0.5, 0.4677], ["C", 0.0, 0.8333, 0.4677], ["C", 0.0, 0.3333, 0.4677], ["Si", 0.1667, 0.6667, 0.4271], ["Si", 0.3333, 0.0, 0.4271], ["Si", 0.1667, 0.1667, 0.4271], ["Si", 0.3333, 0.5, 0.4271], ["Si", 0.5, 0.8333, 0.4271], ["Si", 0.5, 0.3333, 0.4271], ["Si", 0.6667, 0.6667, 0.4271], ["Si", 0.8333, 0.0, 0.4271], ["Si", 0.6667, 0.1667, 0.4271], ["Si", 0.8333, 0.5, 0.4271], ["Si", 0.0, 0.8333, 0.4271], ["Si", 0.0, 0.3333, 0.4271], ["C", 1.0, 0.5, 0.4137], ["C", 0.1667, 0.8333, 0.4137], ["C", 0.0, 0.0, 0.4137], ["C", 0.1667, 0.3333, 0.4137], ["C", 0.3333, 0.6667, 0.4137], ["C", 0.3333, 0.1667, 0.4137], ["C", 0.5, 0.5, 0.4137], ["C", 0.6667, 0.8333, 0.4137], ["C", 0.5, 1.0, 0.4137], ["C", 0.6667, 0.3333, 0.4137], ["C", 0.8333, 0.6667, 0.4137], ["C", 0.8333, 0.1667, 0.4137], ["Si", 1.0, 0.5, 0.3729], ["Si", 0.1667, 0.8333, 0.3729], ["Si", 0.0, 0.0, 0.3729], ["Si", 0.1667, 0.3333, 0.3729], ["Si", 0.3333, 0.6667, 0.3729], ["Si", 0.3333, 0.1667, 0.3729], ["Si", 0.5, 0.5, 0.3729], ["Si", 0.6667, 0.8333, 0.3729], ["Si", 0.5, 1.0, 0.3729], ["Si", 0.6667, 0.3333, 0.3729], ["Si", 0.8333, 0.6667, 0.3729], ["Si", 0.8333, 0.1667, 0.3729], ["C", 0.1667, 0.6667, 0.3594], ["C", 0.3333, 0.0, 0.3594], ["C", 0.1667, 0.1667, 0.3594], ["C", 0.3333, 0.5, 0.3594], ["C", 0.5, 0.8333, 0.3594], ["C", 0.5, 0.3333, 0.3594], ["C", 0.6667, 0.6667, 0.3594], ["C", 0.8333, 0.0, 0.3594], ["C", 0.6667, 0.1667, 0.3594], ["C", 0.8333, 0.5, 0.3594], ["C", 0.0, 0.8333, 0.3594], ["C", 0.0, 0.3333, 0.3594], ["H", 0.1667, 0.6667, 0.3363], ["H", 0.3333, 0.0, 0.3363], ["H", 0.1667, 0.1667, 0.3363], ["H", 0.3333, 0.5, 0.3363], ["H", 0.5, 0.8333, 0.3363], ["H", 0.5, 0.3333, 0.3363], ["H", 0.6667, 0.6667, 0.3363], ["H", 0.8333, 0.0, 0.3363], ["H", 0.6667, 0.1667, 0.3363], ["H", 0.8333, 0.5, 0.3363], ["H", 0.0, 0.8333, 0.3363], ["H", 0.0, 0.3333, 0.3363], ["Si", 0.0, 0.4992, 0.9998], ["Si", 0.1661, 0.835, 0.0014], ["Si", 0.9963, 0.0005, 0.0002], ["Si", 0.169, 0.339, 0.9995], ["Si", 0.3351, 0.6657, 0.0014], ["Si", 0.3338, 0.1682, 0.9993], ["Si", 0.5037, 0.5042, 0.9979], ["Si", 0.6693, 0.8399, 0.0012], ["Si", 0.5002, 0.002, 0.9991], ["Si", 0.6668, 0.3297, 0.9991], ["Si", 0.8341, 0.6682, 0.999], ["Si", 0.8351, 0.1675, 0.0008], ["C", 0.1667, 0.6665, 0.0137], ["C", 0.3347, 0.0025, 0.0134], ["C", 0.1662, 0.1685, 0.012], ["C", 0.3364, 0.5006, 0.0137], ["C", 0.4996, 0.8353, 0.0133], ["C", 0.5016, 0.3348, 0.0121], ["C", 0.6688, 0.6701, 0.013], ["C", 0.835, 0.0034, 0.0148], ["C", 0.6672, 0.1658, 0.0134], ["C", 0.8329, 0.4999, 0.0121], ["C", 0.9991, 0.8348, 0.0136], ["C", 0.0007, 0.3345, 0.0137], ["Si", 0.1663, 0.6661, 0.0542], ["Si", 0.3341, 0.0008, 0.054], ["Si", 0.1665, 0.1671, 0.0535], ["Si", 0.3341, 0.4998, 0.054], ["Si", 0.4997, 0.8337, 0.0541], ["Si", 0.5003, 0.3337, 0.0533], ["Si", 0.667, 0.667, 0.0537], ["Si", 0.8338, 0.0006, 0.0547], ["Si", 0.6664, 0.1662, 0.054], ["Si", 0.8331, 0.4999, 0.0535], ["Si", 0.9993, 0.8335, 0.0541], ["Si", 0.0001, 0.3335, 0.0541], ["C", 0.1667, 0.5, 0.0676], ["C", 0.3333, 0.8333, 0.0676], ["C", 0.1667, 1.0, 0.0676], ["C", 0.3333, 0.3333, 0.0676], ["C", 0.5, 0.6667, 0.0676], ["C", 0.5, 0.1667, 0.0676], ["C", 0.6667, 0.5, 0.0676], ["C", 0.8333, 0.8333, 0.0676], ["C", 0.6667, 1.0, 0.0676], ["C", 0.8333, 0.3333, 0.0676], ["C", 0.0, 0.6667, 0.0676], ["C", 0.0, 0.1667, 0.0676], ["Si", 0.1667, 0.5, 0.1083], ["Si", 0.3333, 0.8333, 0.1083], ["Si", 0.1667, 1.0, 0.1083], ["Si", 0.3333, 0.3333, 0.1083], ["Si", 0.5, 0.6667, 0.1083], ["Si", 0.5, 0.1667, 0.1083], ["Si", 0.6667, 0.5, 0.1083], ["Si", 0.8333, 0.8333, 0.1083], ["Si", 0.6667, 1.0, 0.1083], ["Si", 0.8333, 0.3333, 0.1083], ["Si", 0.0, 0.6667, 0.1083], ["Si", 0.0, 0.1667, 0.1083], ["C", 0.1667, 0.6667, 0.1219], ["C", 0.3333, 0.0, 0.1219], ["C", 0.1667, 0.1667, 0.1219], ["C", 0.3333, 0.5, 0.1219], ["C", 0.5, 0.8333, 0.1219], ["C", 0.5, 0.3333, 0.1219], ["C", 0.6667, 0.6667, 0.1219], ["C", 0.8333, 0.0, 0.1219], ["C", 0.6667, 0.1667, 0.1219], ["C", 0.8333, 0.5, 0.1219], ["C", 0.0, 0.8333, 0.1219], ["C", 0.0, 0.3333, 0.1219], ["Si", 0.1667, 0.6667, 0.1625], ["Si", 0.3333, 0.0, 0.1625], ["Si", 0.1667, 0.1667, 0.1625], ["Si", 0.3333, 0.5, 0.1625], ["Si", 0.5, 0.8333, 0.1625], ["Si", 0.5, 0.3333, 0.1625], ["Si", 0.6667, 0.6667, 0.1625], ["Si", 0.8333, 0.0, 0.1625], ["Si", 0.6667, 0.1667, 0.1625], ["Si", 0.8333, 0.5, 0.1625], ["Si", 0.0, 0.8333, 0.1625], ["Si", 0.0, 0.3333, 0.1625], ["C", 1.0, 0.5, 0.176], ["C", 0.1667, 0.8333, 0.176], ["C", 0.0, 0.0, 0.176], ["C", 0.1667, 0.3333, 0.176], ["C", 0.3333, 0.6667, 0.176], ["C", 0.3333, 0.1667, 0.176], ["C", 0.5, 0.5, 0.176], ["C", 0.6667, 0.8333, 0.176], ["C", 0.5, 1.0, 0.176], ["C", 0.6667, 0.3333, 0.176], ["C", 0.8333, 0.6667, 0.176], ["C", 0.8333, 0.1667, 0.176], ["Si", 1.0, 0.5, 0.2167], ["Si", 0.1667, 0.8333, 0.2167], ["Si", 0.0, 0.0, 0.2167], ["Si", 0.1667, 0.3333, 0.2167], ["Si", 0.3333, 0.6667, 0.2167], ["Si", 0.3333, 0.1667, 0.2167], ["Si", 0.5, 0.5, 0.2167], ["Si", 0.6667, 0.8333, 0.2167], ["Si", 0.5, 1.0, 0.2167], ["Si", 0.6667, 0.3333, 0.2167], ["Si", 0.8333, 0.6667, 0.2167], ["Si", 0.8333, 0.1667, 0.2167], ["C", 0.1667, 0.6667, 0.2303], ["C", 0.3333, 0.0, 0.2303], ["C", 0.1667, 0.1667, 0.2303], ["C", 0.3333, 0.5, 0.2303], ["C", 0.5, 0.8333, 0.2303], ["C", 0.5, 0.3333, 0.2303], ["C", 0.6667, 0.6667, 0.2303], ["C", 0.8333, 0.0, 0.2303], ["C", 0.6667, 0.1667, 0.2303], ["C", 0.8333, 0.5, 0.2303], ["C", 0.0, 0.8333, 0.2303], ["C", 0.0, 0.3333, 0.2303], ["H", 0.1667, 0.6667, 0.2533], ["H", 0.3333, 0.0, 0.2533], ["H", 0.1667, 0.1667, 0.2533], ["H", 0.3333, 0.5, 0.2533], ["H", 0.5, 0.8333, 0.2533], ["H", 0.5, 0.3333, 0.2533], ["H", 0.6667, 0.6667, 0.2533], ["H", 0.8333, 0.0, 0.2533], ["H", 0.6667, 0.1667, 0.2533], ["H", 0.8333, 0.5, 0.2533], ["H", 0.0, 0.8333, 0.2533], ["H", 0.0, 0.3333, 0.2533], ["Zn", 0.0418, 0.3683, 0.7723], ["O", 0.0564, 0.5236, 0.7358], ["Zn", 0.6829, 0.0068, 0.8336], ["O", 0.8771, 0.9648, 0.7537], ["Zn", 0.4396, 0.1637, 0.7031], ["O", 0.546, 0.88, 0.8641], ["O", 0.1556, 0.0206, 0.7987], ["O", 0.1452, 0.2724, 0.865], ["O", 0.9736, 0.7246, 0.9039], ["O", 0.9546, 0.3951, 0.8428], ["O", 0.6985, 0.0544, 0.9204], ["O", 0.9922, 0.9931, 0.6246], ["Ge", 0.2343, 0.0059, 0.8308], ["O", 0.1615, 0.4296, 0.9114], ["O", 0.8231, 0.1548, 0.6265], ["Zn", 0.9475, 0.5427, 0.924], ["Zn", 0.2846, 0.0387, 0.7666], ["Ge", 0.1386, 0.8562, 0.8899], ["O", 0.085, 0.6493, 0.679], ["Ge", 0.8322, 0.0133, 0.9426], ["O", 0.3196, 0.5712, 0.6724], ["O", 0.2476, 0.9555, 0.6784], ["O", 0.194, 0.9811, 0.9188], ["O", 0.4865, 0.1393, 0.7838], ["O", 0.6251, 0.7109, 0.7797], ["Ge", 0.6604, 0.1865, 0.9379], ["O", 0.0158, 0.5087, 0.6249], ["Ge", 0.1756, 0.515, 0.9457], ["O", 0.2361, 0.8326, 0.7704], ["O", 0.6707, 0.3128, 0.964], ["O", 0.3943, 0.4834, 0.7273], ["O", 0.1199, 0.9552, 0.8601], ["Ge", 0.0698, 0.5687, 0.8283], ["Ge", 0.1889, 0.8054, 0.7009], ["O", 0.3794, 0.1964, 0.8344], ["O", 0.0665, 0.7826, 0.7279], ["Zn", 0.6669, 0.6838, 0.9464], ["O", 0.1206, 0.2584, 0.753], ["O", 0.0079, 0.4913, 0.964], ["O", 0.5738, 0.6483, 0.6738], ["Ge", 0.9907, 0.4788, 0.6995], ["O", 0.4844, 0.4799, 0.626], ["O", 0.9809, 0.1145, 0.9155], ["O", 0.3293, 0.1519, 0.6245], ["Ge", 0.2531, 0.2884, 0.7281], ["O", 0.3337, 0.9134, 0.8261], ["O", 0.5184, 0.8836, 0.67], ["Zn", 0.6614, 0.893, 0.8945], ["O", 0.6743, 0.4138, 0.8075], ["O", 0.4587, 0.7604, 0.8171], ["O", 0.4963, 0.1539, 0.6644], ["Ge", 0.7258, 0.9064, 0.776], ["O", 0.1725, 0.3616, 0.9644], ["Ge", 0.5463, 0.2276, 0.8171], ["O", 0.8325, 0.1587, 0.9651], ["O", 0.7953, 0.3394, 0.9131], ["Zn", 0.0091, 0.6706, 0.6413], ["O", 0.3461, 0.6776, 0.6245], ["Zn", 0.6384, 0.1446, 0.7563], ["Zn", 0.7521, 0.2398, 0.8779], ["Ge", 0.3651, 0.8039, 0.8529], ["O", 0.3109, 0.2693, 0.9082], ["O", 0.6333, 0.1691, 0.8404], ["O", 0.8857, 0.9721, 0.6772], ["O", 0.0714, 0.259, 0.8104], ["Zn", 0.402, 0.8525, 0.7884], ["O", 0.5146, 0.5177, 0.9633], ["Ge", 0.4131, 0.4854, 0.6872], ["O", 0.8382, 0.6744, 0.9633], ["O", 0.6591, 0.6707, 0.8395], ["O", 0.6743, 0.3317, 0.6244], ["O", 0.4811, 0.9968, 0.6229], ["Ge", 0.0769, 0.6754, 0.7588], ["O", 0.0107, 0.3525, 0.6814], ["Ge", 0.1427, 0.2613, 0.9063], ["Zn", 0.6639, 0.1595, 0.6438], ["Zn", 0.5673, 0.6473, 0.7404], ["O", 0.3279, 0.1689, 0.9642], ["O", 0.2569, 0.2984, 0.6898], ["O", 0.3016, 0.8609, 0.8826], ["Zn", 0.9829, 0.14, 0.6501], ["O", 0.8226, 0.3069, 0.7709], ["O", 0.1432, 0.3103, 0.6263], ["Ge", 0.4846, 0.7198, 0.6512], ["O", 0.6444, 0.814, 0.626], ["Ge", 0.6984, 0.4958, 0.7122], ["O", 0.2269, 0.6217, 0.8484], ["O", 0.6456, 0.3955, 0.7452], ["Ge", 0.7683, 0.4378, 0.7743], ["O", 0.7422, 0.6693, 0.7211], ["O", 0.6002, 0.9666, 0.775], ["O", 0.8148, 0.9797, 0.8085], ["Ge", 0.5148, 0.9008, 0.7075], ["O", 0.1864, 0.8504, 0.625], ["O", 0.5067, 0.1613, 0.9159], ["Zn", 0.2848, 0.3259, 0.8336], ["O", 0.3142, 0.1628, 0.734], ["O", 0.6173, 0.84, 0.7255], ["Ge", 0.3481, 0.1519, 0.9281], ["Ge", 0.9946, 0.2521, 0.8446], ["O", 0.9959, 0.6777, 0.8347], ["O", 0.8439, 0.6777, 0.6267], ["Ge", 0.3415, 0.0114, 0.6432], ["Zn", 0.8288, 0.8934, 0.7135], ["O", 0.9, 0.6212, 0.7726], ["Zn", 0.3188, 0.8303, 0.9462], ["O", 0.1014, 0.5591, 0.7905], ["O", 0.9726, 0.9899, 0.9644], ["O", 0.4981, 0.0057, 0.9631], ["Zn", 0.007, 0.8406, 0.9443], ["O", 0.3997, 0.4658, 0.8074], ["O", 0.6809, 0.8612, 0.9662], ["O", 0.3299, 0.7909, 0.7167], ["O", 0.5387, 0.3995, 0.6904], ["O", 0.1731, 0.6575, 0.9245], ["Zn", 0.8154, 0.6512, 0.8341], ["Zn", 0.0192, 0.0844, 0.7859], ["Zn", 0.5251, 0.3461, 0.6451], ["O", 0.3319, 0.6616, 0.9655], ["O", 0.5581, 0.0773, 0.7185], ["O", 0.7699, 0.8462, 0.9186], ["O", 0.1629, 0.8377, 0.9666], ["Zn", 0.8251, 0.8348, 0.6464], ["Ge", 0.529, 0.6414, 0.814], ["O", 0.8383, 0.1247, 0.8617], ["Zn", 0.1468, 0.4654, 0.6482], ["O", 0.8136, 0.448, 0.6952]]}, "definitions": "The barrier for holes is the channel's valence edge less the insulator's, and that for electrons is the insulator's conduction edge less the channel's. By our own rule, the glass's valence edge passes over one filled level for every 20 anions, which in oxides usually puts it 0.2 to 0.7 eV under the highest, and with nitrogen can put it further. Its conduction edge passes over up to as many empty levels that are spread over fewer than ten atoms.", "run_times": ["r²SCAN and HSE06 on the channel's crystal (8 atoms): 8 s on 16 vCPUs (Intel Xeon).", "melt, quench and vibrations of the glass with PET-MAD, 6 runs (125 atoms): 2,520 to 3,848 s each on 4 vCPUs (AMD EPYC).", "r²SCAN relaxation of the glass in the DFT code, 6 runs (125 atoms): 154 to 912 s each on 16 vCPUs (AMD EPYC, Intel Xeon).", "levels of the glass in the DFT code, once with HSE06 and twice with dielectric-dependent PBE0, 6 runs (125 atoms): 476 to 1,098 s each on 16 vCPUs (AMD EPYC, Intel Xeon).", "melt and quench of the insulator on the channel with PET-MAD, 10 runs (295 atoms): 1,031 to 1,804 s each on 16 vCPUs (AMD EPYC, Intel Xeon).", "r²SCAN relaxation of the stack in the DFT code, 10 runs (391 atoms): 221 to 898 s each on 16 vCPUs (AMD EPYC, Intel Xeon)."]}